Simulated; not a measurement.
{"series": "Core levels after adsorption of compounds of Hf on bare Ru(0001)", "what_changes": "the ligands", "about": "These values are gathered from the members' own records, and the series may have further members that aren't given here. A pair of members is compared in the methods that have both. The methods disagree on it if two put it in opposite orders, each by more than any stated margin, and it's otherwise too close to tell if one is within that margin. Signs are counted likewise. A percentage is null where the mean size is within the margin. Agreement between methods doesn't show that they're right.", "quantities": [{"quantity": "Hf 4f7/2 binding energy from the Fermi level, in eV", "methods_and_checks": ["Plane-wave PAW DFT in VASP 6.6.1, as the difference of total energies with and without a core hole, corrected on a surface for the hole's periodic images. Each functional takes the same structure, which r²SCAN+rVV10 in our DFT code relaxed, mostly from a learned potential's proposal. Each element's binding energies are tied to one measured line, so the functionals' agreement on their size shows little, and it's their changes between members that test them. The runs have a frozen core, and on our test molecules r²SCAN's 2p shifts of Al, Si, P and S were on average 6 to 7% larger than all-electron PySCF's, by up to 0.6 eV, and some metals' were off by as large a share or more. A small shift whose initial- and final-state parts nearly cancel can be off by a larger one. A member with unlike atoms of an element gives the sort that its note names. Unless the quantity names an element, that atom can be of another element from one member to the next, as the one that binds comes first. Outside metals each face has its own zero, its vacuum level, so a change of binding energy between faces includes that of their potentials, and spectra wouldn't show it as it stands. Members can differ in their site and coverage, and their own records have the known errors."], "members": [{"member": "HfF4", "note": "4f7/2 of Hf in HfF4, bonded to 4 F, and to Ru of the surface; its sort is unchecked against measurements", "r²SCAN": 15.79, "RPBE": 15.67, "PBEsol": 15.57}, {"member": "HfCl4", "note": "4f7/2 of Hf in HfCl4, bonded to 4 Cl, and to 2 Ru of the surface; its sort is unchecked against measurements", "r²SCAN": 15.57, "RPBE": 15.44, "PBEsol": 15.34}, {"member": "HfBr4", "note": "4f7/2 of Hf in HfBr4, bonded to 4 Br, and to 4 Ru of the surface; its sort is unchecked against measurements", "r²SCAN": 15.31, "RPBE": 15.19, "PBEsol": 15.13}, {"member": "HfI4", "note": "4f7/2 of Hf in HfI4, bonded to 4 I, and to 3 Ru of the surface; its own record has a doubt; its sort is unchecked against measurements", "r²SCAN": 15.11, "RPBE": 15.03, "PBEsol": 15.0}, {"member": "Hf(OMe)4", "note": "4f7/2 of Hf in Hf(OMe)4, bonded to 4 O, and to Ru of the surface; its sort is unchecked against measurements", "r²SCAN": 15.22, "RPBE": 15.12, "PBEsol": 15.0}, {"member": "HfCp2Cl2", "note": "4f7/2 of Hf in HfCp2Cl2, bonded to H, 6 C and 2 Cl, and to 3 Ru of the surface; its own record has a doubt; its sort is unchecked against measurements", "r²SCAN": 15.52, "RPBE": 15.4, "PBEsol": 15.32}, {"member": "HfCp2Me2", "note": "4f7/2 of Hf in HfCp2Me2, bonded to H and 8 C, and to 4 Ru of the surface; its own record has a doubt; its sort is unchecked against measurements", "r²SCAN": 15.38, "RPBE": 15.28, "PBEsol": 15.2}, {"member": "Hf(OEt)4", "note": "4f7/2 of Hf in Hf(OEt)4, bonded to 4 O, and to Ru of the surface; its sort is unchecked against measurements", "r²SCAN": 15.23, "RPBE": 15.13, "PBEsol": 15.01}, {"member": "Hf(MeCp)2Me(OMe)", "note": "4f7/2 of Hf in Hf(MeCp)2Me(OMe), bonded to O and 7 C, and to 3 Ru of the surface; its own record has a doubt; its sort is unchecked against measurements", "r²SCAN": 15.52, "RPBE": 15.39, "PBEsol": 15.3}, {"member": "Hf(NMe2)4", "note": "4f7/2 of Hf in Hf(NMe2)4, bonded to 4 N, and to Ru of the surface; its sort is unchecked against measurements", "r²SCAN": 15.11, "RPBE": 14.98, "PBEsol": 14.85}, {"member": "HfCp(NMe2)3", "note": "4f7/2 of Hf in HfCp(NMe2)3, bonded to H, 3 N and C, and to 2 Ru of the surface; its own record has a doubt; its sort is unchecked against measurements", "r²SCAN": 15.18, "RPBE": 15.06, "PBEsol": 14.94}, {"member": "Hf(OiPr)4", "note": "4f7/2 of Hf in Hf(OiPr)4, bonded to 4 O, and to Ru of the surface; its sort is unchecked against measurements", "r²SCAN": 15.12, "RPBE": 15.02, "PBEsol": 14.9}, {"member": "Hf(NEtMe)4", "note": "4f7/2 of Hf in Hf(NEtMe)4, bonded to 4 N, and to 2 Ru of the surface; its sort is unchecked against measurements", "r²SCAN": 15.22, "RPBE": 15.1, "PBEsol": 14.97}, {"member": "Hf(OtBu)4", "note": "4f7/2 of Hf in Hf(OtBu)4, bonded to 4 O, and to Ru of the surface; its sort is unchecked against measurements", "r²SCAN": 15.33, "RPBE": 15.23, "PBEsol": 15.12}, {"member": "Hf(NEt2)4", "note": "4f7/2 of Hf in Hf(NEt2)4, bonded to 4 N, and to 2 Ru of the surface; its sort is unchecked against measurements", "r²SCAN": 15.3, "RPBE": 15.17, "PBEsol": 15.04}], "agreement": {"margin": 0.1, "all methods": {"on_each_member's_sign": {"agree": 15, "disagree": 0}, "on_each_pair's_order": {"agree": 69, "disagree": 0, "too_close_to_tell": 36}}, "RPBE against r²SCAN": {"on_each_member's_sign": {"agree": 15, "disagree": 0}, "on_each_pair's_order": {"agree": 72, "disagree": 0, "too_close_to_tell": 33}, "mean_difference": -0.113, "mean_absolute_difference_as_percent_of_the_mean_size": 0.7, "mean_absolute_difference_in_changes_between_members_as_percent_of_their_mean_size": 7.7}, "PBEsol against r²SCAN": {"on_each_member's_sign": {"agree": 15, "disagree": 0}, "on_each_pair's_order": {"agree": 69, "disagree": 0, "too_close_to_tell": 36}, "mean_difference": -0.215, "mean_absolute_difference_as_percent_of_the_mean_size": 1.4, "mean_absolute_difference_in_changes_between_members_as_percent_of_their_mean_size": 18.0}}}, {"quantity": "shift of the named atom's line from the free molecule's, in eV", "methods_and_checks": ["Plane-wave PAW DFT in VASP 6.6.1, as the difference of total energies with and without a core hole, corrected on a surface for the hole's periodic images. Each functional takes the same structure, which r²SCAN+rVV10 in our DFT code relaxed, mostly from a learned potential's proposal. Each element's binding energies are tied to one measured line, so the functionals' agreement on their size shows little, and it's their changes between members that test them. The runs have a frozen core, and on our test molecules r²SCAN's 2p shifts of Al, Si, P and S were on average 6 to 7% larger than all-electron PySCF's, by up to 0.6 eV, and some metals' were off by as large a share or more. A small shift whose initial- and final-state parts nearly cancel can be off by a larger one. A member with unlike atoms of an element gives the sort that its note names. Unless the quantity names an element, that atom can be of another element from one member to the next, as the one that binds comes first. Outside metals each face has its own zero, its vacuum level, so a change of binding energy between faces includes that of their potentials, and spectra wouldn't show it as it stands. Members can differ in their site and coverage, and their own records have the known errors."], "members": [{"member": "HfF4", "note": "4f7/2 of Hf in HfF4, bonded to 4 F, and to Ru of the surface; counted from free HfF4's Hf bonded to 4 F; its sort is unchecked against measurements", "r²SCAN": -4.37, "RPBE": -4.27, "PBEsol": -4.11}, {"member": "HfCl4", "note": "4f7/2 of Hf in HfCl4, bonded to 4 Cl, and to 2 Ru of the surface; counted from free HfCl4's Hf bonded to 4 Cl; its sort is unchecked against measurements", "r²SCAN": -3.65, "RPBE": -3.61, "PBEsol": -3.37}, {"member": "HfBr4", "note": "4f7/2 of Hf in HfBr4, bonded to 4 Br, and to 4 Ru of the surface; counted from free HfBr4's Hf bonded to 4 Br; its sort is unchecked against measurements", "r²SCAN": -3.53, "RPBE": -3.42, "PBEsol": -3.19}, {"member": "HfI4", "note": "4f7/2 of Hf in HfI4, bonded to 4 I, and to 3 Ru of the surface; counted from free HfI4's Hf bonded to 4 I; its own record has a doubt; its sort is unchecked against measurements", "r²SCAN": -3.14, "RPBE": -3.02, "PBEsol": -2.78}, {"member": "Hf(OMe)4", "note": "4f7/2 of Hf in Hf(OMe)4, bonded to 4 O, and to Ru of the surface; counted from free Hf(OMe)4's Hf bonded to 4 O; its sort is unchecked against measurements", "r²SCAN": -1.26, "RPBE": -1.26, "PBEsol": -1.03}, {"member": "HfCp2Cl2", "note": "4f7/2 of Hf in HfCp2Cl2, bonded to H, 6 C and 2 Cl, and to 3 Ru of the surface; counted from free HfCp2Cl2's Hf bonded to 2 Cl and 10 C; its own record has a doubt; its sort is unchecked against measurements", "r²SCAN": -1.65, "RPBE": -1.67, "PBEsol": -1.46}, {"member": "HfCp2Me2", "note": "4f7/2 of Hf in HfCp2Me2, bonded to H and 8 C, and to 4 Ru of the surface; counted from free HfCp2Me2's Hf bonded to 12 C; its own record has a doubt; its sort is unchecked against measurements", "r²SCAN": -0.53, "RPBE": -0.64, "PBEsol": -0.41}, {"member": "Hf(OEt)4", "note": "4f7/2 of Hf in Hf(OEt)4, bonded to 4 O, and to Ru of the surface; counted from free Hf(OEt)4's Hf bonded to 4 O; its sort is unchecked against measurements", "r²SCAN": -1.07, "RPBE": -1.07, "PBEsol": -0.84}, {"member": "Hf(MeCp)2Me(OMe)", "note": "4f7/2 of Hf in Hf(MeCp)2Me(OMe), bonded to O and 7 C, and to 3 Ru of the surface; counted from free Hf(MeCp)2Me(OMe)'s Hf bonded to O and 11 C; its own record has a doubt; its sort is unchecked against measurements", "r²SCAN": -0.26, "RPBE": -0.36, "PBEsol": -0.14}, {"member": "Hf(NMe2)4", "note": "4f7/2 of Hf in Hf(NMe2)4, bonded to 4 N, and to Ru of the surface; counted from free Hf(NMe2)4's Hf bonded to 4 N; its sort is unchecked against measurements", "r²SCAN": -0.04, "RPBE": -0.16, "PBEsol": 0.11}, {"member": "HfCp(NMe2)3", "note": "4f7/2 of Hf in HfCp(NMe2)3, bonded to H, 3 N and C, and to 2 Ru of the surface; counted from free HfCp(NMe2)3's Hf bonded to 3 N and 5 C; its own record has a doubt; its sort is unchecked against measurements", "r²SCAN": -0.22, "RPBE": -0.31, "PBEsol": -0.05}, {"member": "Hf(OiPr)4", "note": "4f7/2 of Hf in Hf(OiPr)4, bonded to 4 O, and to Ru of the surface; counted from free Hf(OiPr)4's Hf bonded to 4 O; its sort is unchecked against measurements", "r²SCAN": -1.04, "RPBE": -1.03, "PBEsol": -0.82}, {"member": "Hf(NEtMe)4", "note": "4f7/2 of Hf in Hf(NEtMe)4, bonded to 4 N, and to 2 Ru of the surface; counted from free Hf(NEtMe)4's Hf bonded to 4 N; its sort is unchecked against measurements", "r²SCAN": 0.13, "RPBE": 0.03, "PBEsol": 0.28}, {"member": "Hf(OtBu)4", "note": "4f7/2 of Hf in Hf(OtBu)4, bonded to 4 O, and to Ru of the surface; counted from free Hf(OtBu)4's Hf bonded to 4 O; its sort is unchecked against measurements", "r²SCAN": -0.69, "RPBE": -0.69, "PBEsol": -0.48}, {"member": "Hf(NEt2)4", "note": "4f7/2 of Hf in Hf(NEt2)4, bonded to 4 N, and to 2 Ru of the surface; counted from free Hf(NEt2)4's Hf bonded to 4 N; its sort is unchecked against measurements", "r²SCAN": 0.29, "RPBE": 0.2, "PBEsol": 0.44}], "agreement": {"margin": 0.1, "all methods": {"on_each_member's_sign": {"agree": 12, "disagree": 1, "too_close_to_tell": 2}, "on_each_pair's_order": {"agree": 102, "disagree": 0, "too_close_to_tell": 3}}, "RPBE against r²SCAN": {"on_each_member's_sign": {"agree": 13, "disagree": 0, "too_close_to_tell": 2}, "on_each_pair's_order": {"agree": 102, "disagree": 0, "too_close_to_tell": 3}, "mean_difference": -0.0167, "mean_absolute_difference_as_percent_of_the_mean_size": 4.6, "mean_absolute_difference_in_changes_between_members_as_percent_of_their_mean_size": 5.6}, "PBEsol against r²SCAN": {"on_each_member's_sign": {"agree": 13, "disagree": 0, "too_close_to_tell": 2}, "on_each_pair's_order": {"agree": 102, "disagree": 0, "too_close_to_tell": 3}, "mean_difference": 0.212, "mean_absolute_difference_as_percent_of_the_mean_size": 14.5, "mean_absolute_difference_in_changes_between_members_as_percent_of_their_mean_size": 5.0}}}, {"quantity": "shift from the substrate's own line, of a surface atom that the species has changed, in eV", "methods_and_checks": ["Plane-wave PAW DFT in VASP 6.6.1, as the difference of total energies with and without a core hole, corrected on a surface for the hole's periodic images. Each functional takes the same structure, which r²SCAN+rVV10 in our DFT code relaxed, mostly from a learned potential's proposal. Each element's binding energies are tied to one measured line, so the functionals' agreement on their size shows little, and it's their changes between members that test them. The runs have a frozen core, and on our test molecules r²SCAN's 2p shifts of Al, Si, P and S were on average 6 to 7% larger than all-electron PySCF's, by up to 0.6 eV, and some metals' were off by as large a share or more. A small shift whose initial- and final-state parts nearly cancel can be off by a larger one. A member with unlike atoms of an element gives the sort that its note names. Unless the quantity names an element, that atom can be of another element from one member to the next, as the one that binds comes first. Outside metals each face has its own zero, its vacuum level, so a change of binding energy between faces includes that of their potentials, and spectra wouldn't show it as it stands. Members can differ in their site and coverage, and their own records have the known errors."], "members": [{"member": "HfF4", "note": "3d5/2 of surface Ru bonded to 9 Ru, and to F of the species; its sort is unchecked against measurements", "r²SCAN": -0.17, "RPBE": -0.18, "PBEsol": -0.15}, {"member": "HfCl4", "note": "3d5/2 of surface Ru bonded to 9 Ru, and to Cl and Hf of the species; its sort is unchecked against measurements", "r²SCAN": -0.25, "RPBE": -0.23, "PBEsol": -0.21}, {"member": "HfBr4", "note": "3d5/2 of surface Ru bonded to 9 Ru, and to Hf and Br of the species; its sort is unchecked against measurements", "r²SCAN": -0.32, "RPBE": -0.31, "PBEsol": -0.3}, {"member": "HfI4", "note": "3d5/2 of surface Ru bonded to 9 Ru, and to Hf of the species; its own record has a doubt; its sort is unchecked against measurements", "r²SCAN": -0.55, "RPBE": -0.52, "PBEsol": -0.52}, {"member": "Hf(OMe)4", "note": "3d5/2 of surface Ru bonded to 9 Ru, and to O of the species; its sort is unchecked against measurements", "r²SCAN": -0.1, "RPBE": -0.1, "PBEsol": -0.07}, {"member": "HfCp2Cl2", "note": "3d5/2 of surface Ru bonded to 9 Ru, and to 2 C of the species; its own record has a doubt; its sort is unchecked against measurements", "r²SCAN": -0.28, "RPBE": -0.25, "PBEsol": -0.25}, {"member": "HfCp2Me2", "note": "3d5/2 of surface Ru bonded to 9 Ru, and to C and Hf of the species; its own record has a doubt; its sort is unchecked against measurements", "r²SCAN": -0.3, "RPBE": -0.29, "PBEsol": -0.29}, {"member": "Hf(OEt)4", "note": "3d5/2 of surface Ru bonded to 9 Ru, and to O of the species; its sort is unchecked against measurements", "r²SCAN": -0.14, "RPBE": -0.14, "PBEsol": -0.1}, {"member": "Hf(MeCp)2Me(OMe)", "note": "3d5/2 of surface Ru bonded to 9 Ru, and to C and Hf of the species; its own record has a doubt; its sort is unchecked against measurements", "r²SCAN": -0.25, "RPBE": -0.24, "PBEsol": -0.24}, {"member": "Hf(NMe2)4", "note": "3d5/2 of surface Ru bonded to 9 Ru, and to N of the species; its sort is unchecked against measurements", "r²SCAN": -0.21, "RPBE": -0.21, "PBEsol": -0.18}, {"member": "HfCp(NMe2)3", "note": "3d5/2 of surface Ru bonded to 9 Ru, and to 2 C of the species; its own record has a doubt; its sort is unchecked against measurements", "r²SCAN": -0.3, "RPBE": -0.27, "PBEsol": -0.27}, {"member": "Hf(OiPr)4", "note": "3d5/2 of surface Ru bonded to 9 Ru, and to O of the species; its sort is unchecked against measurements", "r²SCAN": -0.16, "RPBE": -0.15, "PBEsol": -0.12}, {"member": "Hf(NEtMe)4", "note": "3d5/2 of surface Ru bonded to 9 Ru, and to N and Hf of the species; its sort is unchecked against measurements", "r²SCAN": -0.28, "RPBE": -0.27, "PBEsol": -0.25}, {"member": "Hf(OtBu)4", "note": "3d5/2 of surface Ru bonded to 9 Ru, and to O of the species; its sort is unchecked against measurements", "r²SCAN": -0.17, "RPBE": -0.17, "PBEsol": -0.13}, {"member": "Hf(NEt2)4", "note": "3d5/2 of surface Ru bonded to 9 Ru, and to N of the species; its sort is unchecked against measurements", "r²SCAN": -0.24, "RPBE": -0.23, "PBEsol": -0.2}], "agreement": {"margin": 0.1, "all methods": {"on_each_member's_sign": {"agree": 13, "disagree": 0, "too_close_to_tell": 2}, "on_each_pair's_order": {"agree": 36, "disagree": 0, "too_close_to_tell": 69}}, "RPBE against r²SCAN": {"on_each_member's_sign": {"agree": 14, "disagree": 0, "too_close_to_tell": 1}, "on_each_pair's_order": {"agree": 36, "disagree": 0, "too_close_to_tell": 69}, "mean_difference": 0.0107, "mean_absolute_difference_as_percent_of_the_mean_size": 4.8, "mean_absolute_difference_in_changes_between_members_as_percent_of_their_mean_size": 12.1}, "PBEsol against r²SCAN": {"on_each_member's_sign": {"agree": 13, "disagree": 0, "too_close_to_tell": 2}, "on_each_pair's_order": {"agree": 44, "disagree": 0, "too_close_to_tell": 61}, "mean_difference": 0.0293, "mean_absolute_difference_as_percent_of_the_mean_size": 11.8, "mean_absolute_difference_in_changes_between_members_as_percent_of_their_mean_size": 10.1}}}, {"quantity": "Cl 2p3/2 binding energy from the Fermi level, in eV", "methods_and_checks": ["Plane-wave PAW DFT in VASP 6.6.1, as the difference of total energies with and without a core hole, corrected on a surface for the hole's periodic images. Each functional takes the same structure, which r²SCAN+rVV10 in our DFT code relaxed, mostly from a learned potential's proposal. Each element's binding energies are tied to one measured line, so the functionals' agreement on their size shows little, and it's their changes between members that test them. The runs have a frozen core, and on our test molecules r²SCAN's 2p shifts of Al, Si, P and S were on average 6 to 7% larger than all-electron PySCF's, by up to 0.6 eV, and some metals' were off by as large a share or more. A small shift whose initial- and final-state parts nearly cancel can be off by a larger one. A member with unlike atoms of an element gives the sort that its note names. Unless the quantity names an element, that atom can be of another element from one member to the next, as the one that binds comes first. Outside metals each face has its own zero, its vacuum level, so a change of binding energy between faces includes that of their potentials, and spectra wouldn't show it as it stands. Members can differ in their site and coverage, and their own records have the known errors."], "members": [{"member": "HfCl4", "note": "2p3/2 of Cl in HfCl4, bonded to Hf, and to Ru of the surface; its sort is unchecked against measurements", "r²SCAN": 198.57, "RPBE": 198.6, "PBEsol": 198.61}, {"member": "HfCp2Cl2", "note": "2p3/2 of Cl in HfCp2Cl2, bonded to Hf, and to Ru of the surface; its own record has a doubt; its sort is unchecked against measurements", "r²SCAN": 198.76, "RPBE": 198.79, "PBEsol": 198.83}], "agreement": {"margin": 0.1, "all methods": {"on_each_member's_sign": {"agree": 2, "disagree": 0}, "on_each_pair's_order": {"agree": 1, "disagree": 0}}, "RPBE against r²SCAN": {"on_each_member's_sign": {"agree": 2, "disagree": 0}, "on_each_pair's_order": {"agree": 1, "disagree": 0}, "mean_difference": 0.03, "mean_absolute_difference_as_percent_of_the_mean_size": 0.0, "mean_absolute_difference_in_changes_between_members_as_percent_of_their_mean_size": 0.0}, "PBEsol against r²SCAN": {"on_each_member's_sign": {"agree": 2, "disagree": 0}, "on_each_pair's_order": {"agree": 1, "disagree": 0}, "mean_difference": 0.055, "mean_absolute_difference_as_percent_of_the_mean_size": 0.0, "mean_absolute_difference_in_changes_between_members_as_percent_of_their_mean_size": 15.8}}}, {"quantity": "O 1s binding energy from the Fermi level, in eV", "methods_and_checks": ["Plane-wave PAW DFT in VASP 6.6.1, as the difference of total energies with and without a core hole, corrected on a surface for the hole's periodic images. Each functional takes the same structure, which r²SCAN+rVV10 in our DFT code relaxed, mostly from a learned potential's proposal. Each element's binding energies are tied to one measured line, so the functionals' agreement on their size shows little, and it's their changes between members that test them. The runs have a frozen core, and on our test molecules r²SCAN's 2p shifts of Al, Si, P and S were on average 6 to 7% larger than all-electron PySCF's, by up to 0.6 eV, and some metals' were off by as large a share or more. A small shift whose initial- and final-state parts nearly cancel can be off by a larger one. A member with unlike atoms of an element gives the sort that its note names. Unless the quantity names an element, that atom can be of another element from one member to the next, as the one that binds comes first. Outside metals each face has its own zero, its vacuum level, so a change of binding energy between faces includes that of their potentials, and spectra wouldn't show it as it stands. Members can differ in their site and coverage, and their own records have the known errors."], "members": [{"member": "Hf(OMe)4", "note": "1s of O in Hf(OMe)4, bonded to C and Hf, and to Ru of the surface; its sort is unchecked against measurements", "r²SCAN": 531.11, "RPBE": 531.12, "PBEsol": 531.26}, {"member": "Hf(OEt)4", "note": "1s of O in Hf(OEt)4, bonded to C and Hf, and to Ru of the surface; its sort is unchecked against measurements", "r²SCAN": 530.98, "RPBE": 530.98, "PBEsol": 531.13}, {"member": "Hf(MeCp)2Me(OMe)", "note": "1s of O in Hf(MeCp)2Me(OMe), bonded to C and Hf, and to Ru of the surface; its own record has a doubt; its sort is unchecked against measurements", "r²SCAN": 531.74, "RPBE": 531.71, "PBEsol": 531.86}, {"member": "Hf(OiPr)4", "note": "1s of O in Hf(OiPr)4, bonded to C and Hf, and to Ru of the surface; its sort is unchecked against measurements", "r²SCAN": 530.94, "RPBE": 530.92, "PBEsol": 531.08}, {"member": "Hf(OtBu)4", "note": "1s of O in Hf(OtBu)4, bonded to C and Hf, and to Ru of the surface; its sort is unchecked against measurements", "r²SCAN": 530.89, "RPBE": 530.86, "PBEsol": 531.02}], "agreement": {"margin": 0.1, "all methods": {"on_each_member's_sign": {"agree": 5, "disagree": 0}, "on_each_pair's_order": {"agree": 7, "disagree": 0, "too_close_to_tell": 3}}, "RPBE against r²SCAN": {"on_each_member's_sign": {"agree": 5, "disagree": 0}, "on_each_pair's_order": {"agree": 7, "disagree": 0, "too_close_to_tell": 3}, "mean_difference": -0.014, "mean_absolute_difference_as_percent_of_the_mean_size": 0.0, "mean_absolute_difference_in_changes_between_members_as_percent_of_their_mean_size": 5.9}, "PBEsol against r²SCAN": {"on_each_member's_sign": {"agree": 5, "disagree": 0}, "on_each_pair's_order": {"agree": 7, "disagree": 0, "too_close_to_tell": 3}, "mean_difference": 0.138, "mean_absolute_difference_as_percent_of_the_mean_size": 0.0, "mean_absolute_difference_in_changes_between_members_as_percent_of_their_mean_size": 4.3}}}, {"quantity": "C 1s binding energy from the Fermi level, in eV", "methods_and_checks": ["Plane-wave PAW DFT in VASP 6.6.1, as the difference of total energies with and without a core hole, corrected on a surface for the hole's periodic images. Each functional takes the same structure, which r²SCAN+rVV10 in our DFT code relaxed, mostly from a learned potential's proposal. Each element's binding energies are tied to one measured line, so the functionals' agreement on their size shows little, and it's their changes between members that test them. The runs have a frozen core, and on our test molecules r²SCAN's 2p shifts of Al, Si, P and S were on average 6 to 7% larger than all-electron PySCF's, by up to 0.6 eV, and some metals' were off by as large a share or more. A small shift whose initial- and final-state parts nearly cancel can be off by a larger one. A member with unlike atoms of an element gives the sort that its note names. Unless the quantity names an element, that atom can be of another element from one member to the next, as the one that binds comes first. Outside metals each face has its own zero, its vacuum level, so a change of binding energy between faces includes that of their potentials, and spectra wouldn't show it as it stands. Members can differ in their site and coverage, and their own records have the known errors."], "members": [{"member": "Hf(OMe)4", "note": "1s of C in Hf(OMe)4, bonded to 3 H and O; its own record has a doubt; its sort is unchecked against measurements. With a hole in every cell the work function is under 2 eV, so the species probably draws too many electrons.", "r²SCAN": 286.65, "RPBE": 286.68, "PBEsol": 286.55}, {"member": "HfCp2Cl2", "note": "1s of C in HfCp2Cl2, bonded to H and 2 C, and to Ru of the surface; its own record has a doubt; its sort is unchecked against measurements", "r²SCAN": 284.18, "RPBE": 284.19, "PBEsol": 284.28}, {"member": "HfCp2Me2", "note": "1s of C in HfCp2Me2, bonded to 3 H and Hf, and to 3 Ru of the surface; its own record has a doubt; its sort is unchecked against measurements", "r²SCAN": 284.88, "RPBE": 284.9, "PBEsol": 284.97}, {"member": "Hf(OEt)4", "note": "1s of C in Hf(OEt)4, bonded to 2 H, O and C; its sort is unchecked against measurements", "r²SCAN": 285.83, "RPBE": 285.79, "PBEsol": 285.74}, {"member": "Hf(MeCp)2Me(OMe)", "note": "1s of C in Hf(MeCp)2Me(OMe), bonded to 3 H and Hf, and to 3 Ru of the surface; its own record has a doubt; its sort is unchecked against measurements", "r²SCAN": 284.71, "RPBE": 284.73, "PBEsol": 284.8}, {"member": "Hf(NMe2)4", "note": "1s of C in Hf(NMe2)4, bonded to 3 H and N; its sort is unchecked against measurements", "r²SCAN": 285.51, "RPBE": 285.44, "PBEsol": 285.37}, {"member": "HfCp(NMe2)3", "note": "1s of C in HfCp(NMe2)3, bonded to H and 2 C, and to 2 Ru of the surface; its own record has a doubt; its sort is unchecked against measurements", "r²SCAN": 284.37, "RPBE": 284.38, "PBEsol": 284.5}, {"member": "Hf(OiPr)4", "note": "1s of C in Hf(OiPr)4, bonded to H, O and 2 C; the mean of 1 at 286.39 and 3 at 286.28 in r²SCAN; its own record has a doubt; its sort is unchecked against measurements", "r²SCAN": 286.3, "RPBE": 286.26, "PBEsol": 286.24}, {"member": "Hf(NEtMe)4", "note": "1s of C in Hf(NEtMe)4, bonded to 2 H, N and C; the mean of 1 at 286.12 and 3 at 285.41 in r²SCAN; its own record has a doubt; its sort is unchecked against measurements. With a hole in every cell the work function is under 2 eV, so the species probably draws too many electrons.", "r²SCAN": 285.59, "RPBE": 285.54, "PBEsol": 285.52}, {"member": "Hf(OtBu)4", "note": "1s of C in Hf(OtBu)4, bonded to O and 3 C; its sort is unchecked against measurements", "r²SCAN": 286.51, "RPBE": 286.45, "PBEsol": 286.5}, {"member": "Hf(NEt2)4", "note": "1s of C in Hf(NEt2)4, bonded to 2 H, N and C; its sort is unchecked against measurements", "r²SCAN": 285.57, "RPBE": 285.52, "PBEsol": 285.49}], "agreement": {"margin": 0.1, "all methods": {"on_each_member's_sign": {"agree": 11, "disagree": 0}, "on_each_pair's_order": {"agree": 51, "disagree": 0, "too_close_to_tell": 4}}, "RPBE against r²SCAN": {"on_each_member's_sign": {"agree": 11, "disagree": 0}, "on_each_pair's_order": {"agree": 52, "disagree": 0, "too_close_to_tell": 3}, "mean_difference": -0.02, "mean_absolute_difference_as_percent_of_the_mean_size": 0.0, "mean_absolute_difference_in_changes_between_members_as_percent_of_their_mean_size": 4.3}, "PBEsol against r²SCAN": {"on_each_member's_sign": {"agree": 11, "disagree": 0}, "on_each_pair's_order": {"agree": 51, "disagree": 0, "too_close_to_tell": 4}, "mean_difference": -0.0127, "mean_absolute_difference_as_percent_of_the_mean_size": 0.0, "mean_absolute_difference_in_changes_between_members_as_percent_of_their_mean_size": 11.2}}}, {"quantity": "N 1s binding energy from the Fermi level, in eV", "methods_and_checks": ["Plane-wave PAW DFT in VASP 6.6.1, as the difference of total energies with and without a core hole, corrected on a surface for the hole's periodic images. Each functional takes the same structure, which r²SCAN+rVV10 in our DFT code relaxed, mostly from a learned potential's proposal. Each element's binding energies are tied to one measured line, so the functionals' agreement on their size shows little, and it's their changes between members that test them. The runs have a frozen core, and on our test molecules r²SCAN's 2p shifts of Al, Si, P and S were on average 6 to 7% larger than all-electron PySCF's, by up to 0.6 eV, and some metals' were off by as large a share or more. A small shift whose initial- and final-state parts nearly cancel can be off by a larger one. A member with unlike atoms of an element gives the sort that its note names. Unless the quantity names an element, that atom can be of another element from one member to the next, as the one that binds comes first. Outside metals each face has its own zero, its vacuum level, so a change of binding energy between faces includes that of their potentials, and spectra wouldn't show it as it stands. Members can differ in their site and coverage, and their own records have the known errors."], "members": [{"member": "Hf(NMe2)4", "note": "1s of N in Hf(NMe2)4, bonded to 2 C and Hf, and to Ru of the surface; its sort is unchecked against measurements", "r²SCAN": 398.69, "RPBE": 398.7, "PBEsol": 398.82}, {"member": "HfCp(NMe2)3", "note": "1s of N in HfCp(NMe2)3, bonded to 2 C and Hf, and to Ru of the surface; its own record has a doubt; its sort is unchecked against measurements", "r²SCAN": 398.71, "RPBE": 398.72, "PBEsol": 398.85}, {"member": "Hf(NEtMe)4", "note": "1s of N in Hf(NEtMe)4, bonded to 2 C and Hf, and to Ru of the surface; its sort is unchecked against measurements", "r²SCAN": 398.61, "RPBE": 398.63, "PBEsol": 398.76}, {"member": "Hf(NEt2)4", "note": "1s of N in Hf(NEt2)4, bonded to 2 C and Hf, and to Ru of the surface; its sort is unchecked against measurements", "r²SCAN": 398.51, "RPBE": 398.53, "PBEsol": 398.67}], "agreement": {"margin": 0.1, "all methods": {"on_each_member's_sign": {"agree": 4, "disagree": 0}, "on_each_pair's_order": {"agree": 2, "disagree": 0, "too_close_to_tell": 4}}, "RPBE against r²SCAN": {"on_each_member's_sign": {"agree": 4, "disagree": 0}, "on_each_pair's_order": {"agree": 2, "disagree": 0, "too_close_to_tell": 4}, "mean_difference": 0.015, "mean_absolute_difference_as_percent_of_the_mean_size": 0.0, "mean_absolute_difference_in_changes_between_members_as_percent_of_their_mean_size": 5.9}, "PBEsol against r²SCAN": {"on_each_member's_sign": {"agree": 4, "disagree": 0}, "on_each_pair's_order": {"agree": 2, "disagree": 0, "too_close_to_tell": 4}, "mean_difference": 0.145, "mean_absolute_difference_as_percent_of_the_mean_size": 0.0, "mean_absolute_difference_in_changes_between_members_as_percent_of_their_mean_size": 14.7}}}]}